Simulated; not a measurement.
{"formula": "Y3Mg3IrCuGa", "space_group": "P-6", "property": "electric field gradients and quadrupole couplings", "method": {"name": "r²SCAN", "program": "dft", "known_error": "These runs use's own PAW data, which differ from the ground state's."}, "notes": ["The gradients are for atoms at rest. Vzz is the tensor's principal value of largest size. A coupling is the size of eQVzz/h, for the isotope's tabulated quadrupole moment Q (Stone, IAEA, INDC(NDS)-0833, 2021).", "Spin–orbit coupling is left out, which can move the gradients at and beside Ir. In our tests it moved some heavy elements' by next to nothing, and Bi's in Bi₂Se₃ by over half."], "caution": "Some of these results are doubtful; see the notes after them.", "structure": {"cell": {"a": 7.589, "c": 3.896}, "sites": [["Y", "3j", 0.3112, 0.0713, 0], ["Mg", "3k", 0.088, 0.663, 0.5], ["Ir", "1b", 0, 0, 0.5], ["Cu", "1c", "1/3", "2/3", 0], ["Ga", "1f", "2/3", "1/3", 0.5]], "relaxed_in": "r²SCAN", "starting_structure": "a calculated one from the Open Quantum Materials Database"}, "values": {"sites": {"Y": {"Vzz_1e21_V_per_m2": 4.87, "asymmetry": 0.17}, "Mg": {"Vzz_1e21_V_per_m2": 0.23, "asymmetry": 0.42, "isotope": "25Mg", "quadrupole_coupling_size_MHz": 1.08, "highest_NQR_line_MHz": 0.315}, "Ir": {"Vzz_1e21_V_per_m2": 28.6, "asymmetry": 0.0, "Vzz_axis": "along c", "isotope": "191Ir", "quadrupole_coupling_size_MHz": 564, "highest_NQR_line_MHz": 282}, "Cu": {"Vzz_1e21_V_per_m2": 2.11, "asymmetry": 0.0, "isotope": "63Cu", "quadrupole_coupling_size_MHz": 11.2, "highest_NQR_line_MHz": 5.61}, "Ga": {"Vzz_1e21_V_per_m2": 4.66, "asymmetry": 0.0, "isotope": "69Ga", "quadrupole_coupling_size_MHz": 19.3, "highest_NQR_line_MHz": 9.63}}}, "ground_state": {"method": "r²SCAN", "program": "dft", "energy_above_hull_meV_per_atom": 10, "magnetic_order": "none"}, "notes_on_the_results": {"notes": ["By Löwdin's projections in the DFT code, Ir's d orbitals hold 8.28 electrons, and dxy + dx²−y² − (dxz + dyz)/2 − dz² is +0.05, with z along the axis of Vzz. These counts move charge from anions to cations, so they compare only between sites with like neighbours, and to about 0.03 electron. A positive imbalance makes Vzz more positive, but uneven p orbitals, which aren't counted, often outweigh it.", "The gradient at Ir is less sure than the known error says.", "At Y, Mg, Cu and Ga, a coarser mesh of k-points may change the gradient by up to a quarter, or by 0.04 × 10²¹ V/m² where it is small."]}, "run_times": {"this_property": ["r²SCAN single point with electric field gradients (9 atoms, 2,541 k-points): 2.8 min on 4 vCPUs (Intel Xeon).", "r²SCAN single point with electric field gradients on a coarser k-mesh as a check (9 atoms, 1,200 k-points): 2.0 min on 4 vCPUs (Intel Xeon).", "r²SCAN single point (9 atoms, 637 k-points): 41 s on 4 vCPUs (AMD EPYC).", "Together these used 22 vCPU-minutes."]}}